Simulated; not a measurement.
{"formula": "YRh3B", "space_group": "Pm-3m", "property": "electric field gradients and quadrupole couplings", "method": {"name": "r²SCAN", "program": "dft", "known_error": "In our tests on 74 crystals, none a known magnet or with a U, 83 quadrupole couplings lay typically 10% from the measured ones, but small ones can be far off, and in four salts with nearly degenerate d orbitals Fe's Mössbauer splittings were mostly 1.6 to 3 times too large."}, "notes": ["The gradients are for atoms at rest. Vzz is the tensor's principal value of largest size.", "The gradients are those of the magnetic state, whose order, uneven filling of the orbitals or slight distortion can give a site a gradient or an asymmetry that the structure's symmetry forbids. Where it makes a site's atoms differ, the largest is given."], "caution": "The crystal's structure or ground state is in some doubt; see the notes after the results.", "values": {"sites": {"Y": {"Vzz_1e21_V_per_m2": 0.0}, "Rh": {"Vzz_1e21_V_per_m2": -3.73, "asymmetry": 0.0, "Vzz_axis": "along ⟨100⟩ (towards a neighbouring B)"}, "B": {"Vzz_1e21_V_per_m2": 0.0}}}, "structure": {"cell": {"a": 4.175}, "sites": [["Y", "1a", 0, 0, 0], ["Rh", "3c", 0, 0.5, 0.5], ["B", "1b", 0.5, 0.5, 0.5]], "relaxed_in": "r²SCAN", "starting_structure": "a measured one from the Crystallography Open Database"}, "ground_state": {"method": "r²SCAN", "program": "dft", "energy_above_hull_meV_per_atom": 0, "magnetic_order": "ferromagnetic", "kind_of_order_is_decided_in_this_method": false}, "notes_on_the_results": {"notes": ["By Löwdin's projections, Rh's d orbitals hold 8.30 electrons, and dxy + dx²−y² − (dxz + dyz)/2 − dz² is +0.37, with z along the axis of Vzz. These counts move charge from anions to cations, so they compare only between sites with like neighbours, and to about 0.03 electron. A positive imbalance makes Vzz more positive, but uneven p orbitals, which aren't counted, often outweigh it.", "The remaining notes are on the crystal's structure and ground state.", "The magnetic order is undecided, since the lowest states are too close to rank with confidence. DFT often gives a metal weak moments that the real one lacks, so this one's may not be real."]}, "run_times": {"this_property": ["r²SCAN single point with electric field gradients, 2 runs (5 atoms, spin-polarised): 23 s (2,916 k-points) and 45 s (5,488 k-points) on 4 vCPUs (AMD EPYC).", "r²SCAN single point (5 atoms, 1,372 k-points, spin-polarised): 20 s on 4 vCPUs (Intel Xeon).", "Together these used 5.9 vCPU-minutes."]}}